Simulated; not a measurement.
{"title": "A matched pair for the selective deposition of Ru: Ru(EtCp)(dmpd), with butanal as the inhibitor, on Ru(0001) and on SiO₂", "precursor": "Ru(EtCp)(dmpd) [(2,4-dimethylpentadienyl)(ethylcyclopentadienyl)ruthenium]", "inhibitor": "butanal", "co-reactant": "H₂ [hydrogen]", "series": ["Selective deposition: each precursor, after butanal, on two surfaces. The first is bare Ru(0001), and the second is amorphous SiO₂ with 4.1 OH per nm²", "Selective deposition: Ru(EtCp)(dmpd) [(2,4-dimethylpentadienyl)(ethylcyclopentadienyl)ruthenium], after each inhibitor, on two surfaces. The first is bare Ru(0001), and the second is amorphous SiO₂ with 4.1 OH per nm²"], "method": "Plane-wave PAW DFT, on periodic slabs. Learned potentials quenched any glass and proposed the poses and paths, and r²SCAN+rVV10 refined the lowest, so it gives the structures, bond lengths and charges. The other functionals' energies are single points on those structures, with hybrids only where the slab has a gap. A lower pose or path may exist, and only a few sorts of first reaction were searched. On a layer those were up to three sorts at what is left of the surface, and one attack on the inhibitor.", "known_errors": "Such calculations failed our test of whether they predict a measured selectivity. A kinetic rule, which we fixed beforehand, turned their energies into a call of growth on one surface, on the other, or with no selectivity. It was right for 22 of 50 published cases (44%), where always saying “no selectivity” is right for 25. Of the 25 selective cases it got 6 and had 3 backwards, and it called 9 of the other 25 selective. Where all the functionals agreed it was right for 19 of 38. On 24 further cases it got 11, as does that same guess. This tests the slabs, the energies and that rule together, and says nothing of any one energy's accuracy. The simpler comparisons of rates that are given here weren't tested themselves, and neither they nor the methods' agreement should be read as a forecast of whether or where a film grows. Each surface is one small, ideal patch, which is taken to stay as it is. A rate is that of the most reactive site that was found, however scarce, so a face with few such sites can seem as reactive as one with many. Steps, grain boundaries, dirt, later reactions, the precursor's decomposition in the gas and the growth of nuclei are left out, so a ratio of first steps' rates isn't a film's selectivity. This method's transition states missed our check against measurements: r²SCAN+rVV10 put 18 of 19, mostly of small molecules on silicon and metals, lower against the gas than experiments do, and was off by 0.38 eV on average (76% of their mean size, or 3.7 decades in a rate at 250 °C), and rev-vdW-DF2 by 0.30 eV (59%). A second check judged r²SCAN+rVV10's mean errors by pass marks that we fixed beforehand. Its measurements are mostly of small molecules, and its desorptions mostly of weakly bound ones, near 200 K. The 55 free-energy barriers to desorption from metals were 22% off, mostly too high, which passes, but is no better than guessing one value for all (rev-vdW-DF2 was 30% off, mostly too low, and misses). Without Au and Ag r²SCAN+rVV10's error is 32%, which would miss. The 31 on bare oxides and graphite were 18% off, which passes (rev-vdW-DF2 was 29% off, and misses). The 20 prefactors of desorption were 1.5 decades off, mostly too high, which only just passes, but is no better than guessing one value for all. The 16 free-energy barriers to a first reaction on metals were 26% off, mostly too low, which misses (rev-vdW-DF2 was 26% off, mostly too low, and misses). The 14 free-energy barriers to a layer's decomposition on metals were 51% off, mostly too high, which misses, and is no better than guessing one value for all (rev-vdW-DF2 was 50% off, and misses). The worst was four times too high, in a perfect layer that left its fragments no free site, and 3 more layers gave no value. The 10 chances that a precursor reacts at a collision were 4.2 decades off, too high in 8, which misses, and is no better than guessing one value for all (rev-vdW-DF2 was 4.0 decades off, too high in 8, and misses). About half of those references are our estimates from the dose that saturates a face, whereas the calculation is for its best site. The 12 chances that H₂ or CH₄ reacts at a collision with a metal were 1.6 decades off, too high in 12, which passes (rev-vdW-DF2 was 1.0 decades off, too high in 10, and passes). The 43 full layers' densities were 27% off, which misses. On metals the outcome was right for 42 of 43 molecules that react on heating, and 18 of 27 that leave whole, which misses. Another 5 of its slowest cases hadn't ended. No rate was checked for a precursor of Mo, Ru or Hf, on a native oxide, or for any precursor on a layer. The SiO₂ slab isn't in its lowest form. The values here count from the slab as it was prepared, unless they say otherwise.", "definitions": "Energies are electronic ones, in eV, with no zero-point term. A binding energy, a top and a reaction energy count from the surface and the molecule apart, and are negative where they lie lower. A reaction's top is its highest saddle, or what stands in for one, and its products may lie higher still. Its barrier is that top above the whole molecule's bound state, as it's given. No barrier was searched between that state and the gas or a path's start, so the desorption barrier is taken as the binding's size. A reaction's values are those of the site where its path was followed, and its product may lie lower at another. A table of the fastest reaction's rates takes each method's own fastest at each temperature. But on a layer each reaction's way in from the gas was followed too, and gives the top where it's the harder step. A layer's loss counts from the intact layer, with any co-reactant apart. It's that of one of the better-held molecules, so a weaker one may go sooner, and the last ones later. A method that has no value for it is given r²SCAN+rVV10's in the fates. Those and the uptakes are a freshly dosed layer's, before any co-reactant. A star marks what is bound to the surface, and ·H a molecule or ligand that has taken up a hydrogen.", "rates": {"about": "Rates are by transition-state theory, from each named method's energies on r²SCAN+rVV10's structures, with a value for each temperature. The spread is the range of the methods' logarithms. rev-vdW-DF2 and optB88-vdW are close kin, so their agreement shows little. Gases are ideal, with their translation, rigid rotation, symmetry number and spin. Calculated vibrations are r²SCAN+rVV10's harmonic ones, of the whole molecule and of the surface's light atoms that it engages. A small imaginary one counts as real, and any under 50 cm⁻¹ is raised to that. Estimated vibrations come from a rule of ours, which turns a gas's rigid motions into soft vibrations and is fitted to calculated ones, so their prefactors are only typical ones. On 919 calculated states, most of them outside that fit, it misses the free energy's thermal part by 12% on average (about 13-fold in a rate at 280 °C), and by far more with bulky ligands, so it's shifted to match a like calculated state where there is one. For a bulky precursor that is bonded or reacting on an insulator's layer, that shift instead comes from fits of ours to how tightly its structure is held, made on about 4,000 calculated states. With each face left out in turn, they miss those states' thermal part by 5% on average (about threefold in a rate at 250 °C). They're less sure in the most crowded states, and at a top that is no saddle. On a conductor's layer the same fits are used, and are less sure, since they were made on insulators. They're corrected there by half of their mean miss on the clean face, for that precursor or else for others. Every site is taken to cover 0.2 nm², to match the calculated one, to ignore its neighbours and to trap each molecule that strikes it while it's empty. Desorption follows from that by detailed balance. “At once” marks a constant over kT/h, about 10¹³ s⁻¹, where this theory fails and no spread is given. A reaction's rate is how fast an unreacted site is converted for good, if that were its only reaction. A product can fall back until its by-product leaves, or until a further step uses it up, which is assumed to take a second. Only the time that a site spends unreacted is counted, so a rate can exceed that step's. A layer's group that leaves as a molecule counts as lost only once it's in the gas. An H atom that splits off an arriving molecule on a metal is assumed not to return. The rate includes the wait for a molecule, so it can't exceed the collisions, and methods that all reach that limit may still differ on the barrier. Tunnelling, other conformers and a weakly bound molecule's free gliding are left out, so the spread isn't the whole error. These are single steps on an ideal face, and not rates of growth.", "celsius": [150, 250, 350], "pressures_Pa": {"precursor": 10, "inhibitor": 100, "co-reactant": 100}}, "surfaces": {"Ru(0001)": {"is": "bare Ru(0001)", "work_function_eV": {"r²SCAN+rVV10": 5.15}}, "SiO₂": {"is": "amorphous SiO₂ with 4.1 OH per nm²", "note": "This is one patch of 1.5 nm² of one glass, whose sites differ from each other and from other patches'. It has strained small rings, and hollows about 5 Å deep.", "slab's_band_edges_from_the_vacuum_eV": {"r²SCAN+rVV10": {"highest_filled": -8.15, "lowest_empty": -1.93}, "HSE06-D3(BJ)": {"highest_filled": -9.09, "lowest_empty": -1.75}}}}, "precursor_on_the_clean_surfaces": {"Ru(0001)": {"cell": "1.01 nm², 64 atoms before the gas, 3×3 k-points and 510 eV", "doubts": ["Some of these results are doubtful; see the notes after them."], "whole_molecule": {"shortest_distances_Å": {"its Ru to the face's Ru": 2.6, "its C to the face's Ru": 2.1}, "its_most_stretched_bond": "Ru–C, by 100%", "bader_charge_of_the_bound_molecule_e": -0.73, "binding_energy_eV": {"r²SCAN+rVV10": -3.23, "rev-vdW-DF2": -2.71, "optB88-vdW": -2.52, "spread": "0.71 eV (22%)"}, "vibrations": "calculated", "desorption": {"log10_prefactor_per_second_at_250_C": 19.5, "log10_rate_constant_per_second": {"r²SCAN+rVV10": [-21.1, -13.4, -8.1], "rev-vdW-DF2": [-14.9, -8.3, -3.9], "optB88-vdW": [-12.7, -6.5, -2.3], "spread": [8.4, 6.9, 5.8]}}}, "fastest_reaction_by_r²SCAN+rVV10_at_250_C": {"equation": "Ru(EtCp)(dmpd) → C₁₄H₁₉Ru* + H*, by C–H scission", "doubts": ["Its top is the highest structure on the lowest way through all that DFT's search calculated, and may be no true saddle.", "Some of these results are doubtful; see the notes after them."], "sort": "scission of one of its C–H bonds", "lengths_at_its_top_Å": {"C–H, parting": 1.54}, "bader_charge_of_the_gas's_atoms_at_its_end_e": -1.09, "barrier_eV": {"r²SCAN+rVV10": 0.22, "rev-vdW-DF2": 0.22, "optB88-vdW": 0.28, "spread": "0.06 eV (27%)"}, "top_eV": {"r²SCAN+rVV10": -3.01, "rev-vdW-DF2": -2.49, "optB88-vdW": -2.24, "spread": "0.77 eV (26%)"}, "reaction_energy_eV": {"r²SCAN+rVV10": -3.53, "rev-vdW-DF2": -2.98, "optB88-vdW": -2.74, "spread": "0.79 eV (22%)"}, "vibrations": "calculated", "log10_prefactor_per_second_at_250_C": 13.0, "notes_on_the_results": {"doubts": ["An approximate top stands in for its transition state, so its rate is rough."]}}, "log10_rate_of_the_fastest_reaction_per_site_per_second": {"r²SCAN+rVV10": [4.2, 4.1, 4.1], "rev-vdW-DF2": [4.2, 4.1, 4.1], "optB88-vdW": [4.2, 4.1, 4.1], "spread": [0.0, 0.0, 0.0]}, "notes_on_the_results": {"doubts": ["The bound molecule comes within 2.5 Å of its periodic image, so its energy includes that contact.", "The bound molecule has a bond far longer than in the gas (Ru–C, by 100%), so it's only loosely called whole. Its binding, and the barriers that count from it, are those of a molecule that has already opened or partly come apart."]}}}, "inhibitor_on_the_clean_surfaces": {"Ru(0001)": {"cell": "1.01 nm², 64 atoms before the gas, 3×3 k-points and 540 eV", "whole_molecule": {"shortest_distances_Å": {"its C to the face's Ru": 2.16, "its O to the face's Ru": 2.12, "its H to the face's Ru": 1.82}, "its_most_stretched_bond": "C–O, by 12%", "bader_charge_of_the_bound_molecule_e": -0.56, "binding_energy_eV": {"r²SCAN+rVV10": -1.67, "rev-vdW-DF2": -1.35, "optB88-vdW": -1.28, "spread": "0.39 eV (23%)"}, "vibrations": "calculated", "desorption": {"log10_prefactor_per_second_at_250_C": 18.3, "log10_rate_constant_per_second": {"r²SCAN+rVV10": [-1.5, 2.3, 4.8], "rev-vdW-DF2": [2.2, 5.3, 7.4], "optB88-vdW": [3.1, 6.0, 8.0], "spread": [4.6, 3.7, 3.2]}}}, "fastest_reaction_by_r²SCAN+rVV10_at_250_C": {"equation": "butanal → C₄H₇O* + H*, by C–H scission", "doubts": ["Some of these results are doubtful; see the notes after them."], "sort": "scission of one of its C–H bonds", "lengths_at_its_top_Å": {"C–H, parting": 1.49}, "bader_charge_of_the_gas's_atoms_at_its_end_e": -0.89, "barrier_eV": {"r²SCAN+rVV10": 0.11, "rev-vdW-DF2": 0.15, "optB88-vdW": 0.22, "spread": "0.11 eV (100%)"}, "top_eV": {"r²SCAN+rVV10": -1.56, "rev-vdW-DF2": -1.21, "optB88-vdW": -1.06, "spread": "0.50 eV (32%)"}, "vibrations": "calculated", "log10_prefactor_per_second_at_250_C": 13.0, "notes_on_the_results": {"doubts": ["Its reaction energy is that of a lower form of the product, to which no way was calculated."]}}}, "SiO₂": {"whole_molecule": {"shortest_distances_Å": {"its O to the face's H": 1.8}, "bader_charge_of_the_bound_molecule_e": 0.05, "binding_energy_eV": {"r²SCAN+rVV10": -1.19, "rev-vdW-DF2": -1.14, "optB88-vdW": -1.36, "HSE06-D3(BJ)": -1.23, "ωB97M-V": -1.19, "spread": "0.22 eV (18%)"}, "vibrations": "calculated", "desorption": {"log10_prefactor_per_second_at_250_C": 18.0, "log10_rate_constant_per_second": {"r²SCAN+rVV10": [5.1, 7.6, 9.2], "rev-vdW-DF2": [5.7, 8.1, 9.6], "optB88-vdW": [3.0, 5.9, 7.8], "HSE06-D3(BJ)": [4.6, 7.2, 8.9], "ωB97M-V": [5.1, 7.6, 9.2], "spread": [2.7, 2.2, 1.8]}}}, "fastest_reaction_by_r²SCAN+rVV10_at_250_C": {"equation": "O–H* + butanal → O–(butanal·H)*", "doubts": ["Some of these results are doubtful; see the notes after them."], "sort": "addition of the face's O–H across its C=O bond", "lengths_at_its_top_Å": {"O–H, parting": 1.63, "H–O, forming": 1.02, "C–O, forming": 2.07}, "bader_charge_of_the_gas's_atoms_at_its_end_e": -0.03, "barrier_eV": {"r²SCAN+rVV10": 1.19, "rev-vdW-DF2": 1.15, "optB88-vdW": 1.25, "HSE06-D3(BJ)": 1.35, "ωB97M-V": 1.41, "spread": "0.26 eV (22%)"}, "top_eV": {"r²SCAN+rVV10": 0.0, "rev-vdW-DF2": 0.01, "optB88-vdW": -0.12, "HSE06-D3(BJ)": 0.12, "ωB97M-V": 0.22, "spread": "0.34 eV"}, "vibrations": "calculated", "log10_prefactor_per_second_at_250_C": 12.4, "notes_on_the_results": {"doubts": ["By r²SCAN+rVV10 at 250 °C its product mostly falls back, so its rate rests on the assumed further step, and would be higher if that is quicker."]}}, "other_reactions": [{"equation": "butanal → C₄H₈O*, with new covalent bonds"}]}}, "inhibitor_layers": {"Ru(0001)": {"form": "a layer of C₄H₇O from butanal, held by C–Ru and O–Ru bonds (butanal → C₄H₇O* + ½ H₂)", "molecules_in_the_cell": 6, "molecules_per_nm2": 3.8, "height_Å": 4.8, "bonds_to_the_face": {"C–Ru": {"for_each_molecule": 3.0, "mean_Å": 2.32}, "O–Ru": {"for_each_molecule": 1.5, "mean_Å": 2.18}}, "share_of_the_face_hidden_from_above": 0.96, "widest_opening_from_above_Å": 0.7, "widest_opening_with_one_missing_Å": 2.8, "energy_of_adding_the_first_eV": {"r²SCAN+rVV10": -1.62, "rev-vdW-DF2": -1.35, "optB88-vdW": -1.27, "spread": "0.35 eV (22%)"}}, "SiO₂": {"no_layer": "No layer was built, since by r²SCAN+rVV10 the whole molecule leaves within a second even at 100 °C, and no reaction that was found would leave a lasting product within an hour at 1 kPa and up to 400 °C."}}, "precursor_on_a_full_layer": {"Ru(0001)": {"cell": "1.57 nm², with 172 atoms in the slab and its layer, 2×2 k-points and a cutoff of 540 eV", "whole_molecule": {"shortest_distances_Å": {"its H to an inhibitor's H": 2.14}, "height_of_its_Ru_above_the_undisturbed_layer's_highest_heavy_atom_Å": 2.3, "bader_charge_of_the_bound_molecule_e": 0.01, "binding_energy_eV": {"r²SCAN+rVV10": -0.73, "rev-vdW-DF2": -0.6, "optB88-vdW": -0.86, "spread": "0.26 eV (36%)"}, "vibrations": "estimated", "desorption": {"log10_prefactor_per_second_at_250_C": 18.9, "log10_rate_constant_per_second": {"r²SCAN+rVV10": [11.5, 12.9, "at once"], "rev-vdW-DF2": ["at once", "at once", "at once"], "optB88-vdW": [10.0, 11.7, 12.9]}}}, "fastest_reaction_by_r²SCAN+rVV10_at_250_C": {"equation": "Ru(EtCp)(dmpd) → C₁₄H₁₉Ru* + H*, by C–H scission", "doubts": ["Some of these results are doubtful; see the notes after them."], "sort": "scission of one of its C–H bonds", "lengths_at_its_top_Å": {"C–H, parting": 1.84}, "barrier_eV": {"r²SCAN+rVV10": 1.38, "rev-vdW-DF2": 1.45, "optB88-vdW": 1.43, "spread": "0.07 eV (5%)"}, "reaction_energy_eV": {"r²SCAN+rVV10": 0.35, "rev-vdW-DF2": 0.66, "optB88-vdW": 0.4, "spread": "0.31 eV (89%)"}, "vibrations": "estimated", "log10_prefactor_per_second_at_250_C": 12.3, "notes_on_the_results": {"doubts": ["By r²SCAN+rVV10 at 250 °C its H could return within a second, so its rate holds only if that H is carried off."]}}, "log10_rate_of_the_fastest_reaction_per_site_per_second": {"r²SCAN+rVV10": [-8.5, -7.4, -6.6], "rev-vdW-DF2": [-10.9, -9.3, -8.2], "optB88-vdW": [-7.7, -6.7, -6.1], "spread": [3.2, 2.6, 2.1]}}}, "precursor_on_a_layer_with_one_molecule_missing": {"Ru(0001)": {"cell": "1.57 nm², with 160 atoms in the slab and its layer, 2×2 k-points and a cutoff of 540 eV", "not_searched": ["The products of an attack at the O that anchors the inhibitor, with a ligand going to the face's Ru didn't keep their bonds as DFT relaxed them."], "whole_molecule": {"shortest_distances_Å": {"its C to an inhibitor's H": 2.55}, "height_of_its_Ru_above_the_undisturbed_layer's_highest_heavy_atom_Å": 1.5, "bader_charge_of_the_bound_molecule_e": 0.03, "binding_energy_eV": {"r²SCAN+rVV10": -0.75, "rev-vdW-DF2": -0.61, "optB88-vdW": -0.97, "spread": "0.36 eV (48%)"}, "vibrations": "estimated", "desorption": {"log10_prefactor_per_second_at_250_C": 18.9, "log10_rate_constant_per_second": {"r²SCAN+rVV10": [11.2, 12.7, "at once"], "rev-vdW-DF2": ["at once", "at once", "at once"], "optB88-vdW": [8.6, 10.6, 11.9]}}}, "fastest_reaction_by_r²SCAN+rVV10_at_250_C": {"equation": "Ru(EtCp)(dmpd) → C₁₄H₁₉Ru* + H*, by C–H scission", "doubts": ["Some of these results are doubtful; see the notes after them."], "sort": "scission of one of its C–H bonds", "lengths_at_its_top_Å": {"C–H, parting": 1.61}, "barrier_eV": {"r²SCAN+rVV10": 0.59, "rev-vdW-DF2": 0.66, "optB88-vdW": 0.79, "spread": "0.20 eV (34%)"}, "top_eV": {"r²SCAN+rVV10": -0.17, "rev-vdW-DF2": 0.05, "optB88-vdW": -0.19, "spread": "0.24 eV (141%)"}, "reaction_energy_eV": {"r²SCAN+rVV10": -0.98, "rev-vdW-DF2": -0.71, "optB88-vdW": -0.9, "spread": "0.27 eV (28%)"}, "vibrations": "estimated", "log10_prefactor_per_second_at_250_C": 12.9, "notes_on_the_results": {"doubts": ["By r²SCAN+rVV10 at 250 °C its H could return within a second, so its rate holds only if that H is carried off."]}}, "log10_rate_of_the_fastest_reaction_per_site_per_second": {"r²SCAN+rVV10": [1.9, 1.1, 0.6], "rev-vdW-DF2": [-0.7, -1.0, -1.2], "optB88-vdW": [2.1, 1.3, 0.8], "spread": [2.8, 2.3, 2.0]}}}, "comparison": {"about": "These are calculated steps on ideal slabs, and no forecast of whether or where a film grows, even where the methods agree. A rule that we built on such steps called 22 of 50 published cases of selective deposition rightly (44%), where always saying “no selectivity” gets 25. What follows comes from the same states as the rates above. The precursor's uptake is how often an empty site gains it for at least a second. Where the bound molecule stays that long, every collision is assumed to count, less any that a calculated saddle before that state turns back. Otherwise it's the collisions times the chance of its likeliest reaction that leaves its central atom there. It has a range where a product can fall back or carry that atom off, or where the whole molecule, if it ignored its neighbours, would fill most sites but leaves within a second, as the further step that uses that state up takes a second or no time. Where r²SCAN+rVV10 has a by-product leave within that second, its calculated exit is the further step, and gives no range. By our own criterion the inhibitor stays where a lone molecule takes the layer's form within 100 s at 100 Pa, and then can't return to the gas within a second. A form that loses an H to a metal, or an acidic one to a bare metallic nitride's N or a metal's adsorbed O (whose hop to the metal is assumed), stays instead unless it's over 0.2 eV uphill in free energy, with that H adsorbed or gone as H₂ at 0.1 Pa, and always where we lack the H's energy. The layer is then taken to be complete, unless heat removes one of its molecules, or takes one over the top of a scission on a metal (other than a β hydrogen's), within a second, which may only thin it, and the precursor then has no rate. Nor has it where a form that wouldn't last crosses such a top, or loses one of two fragments other than H, sooner than it returns to the gas. Otherwise, where no form stays the surface is taken to be clean, though a few molecules may still break there, and where only another form does, whose layer wasn't calculated, the precursor has no rate. A layer is full by our own cut-off on what a further molecule gains, and a missing molecule's site is as it was before the inhibitor came. Further bonds, cross-links and reactions of a molecule's leftover ligands are left out, and only a few sorts of loss were searched. A form that has given off a by-product is assumed not to return, though on a hydroxylated oxide it might, by taking a neighbouring OH's proton.", "the_inhibitor's_fate": {"Ru(0001)": {"note": "These leave out its decomposition, which has no calculated rate.", "r²SCAN+rVV10": ["stays unless it decomposes", "stays unless it decomposes", "stays unless it decomposes"], "rev-vdW-DF2": ["stays unless it decomposes", "stays unless it decomposes", "stays unless it decomposes"], "optB88-vdW": ["stays unless it decomposes", "stays unless it decomposes", "stays unless it decomposes"]}, "SiO₂": {"r²SCAN+rVV10": ["reacts too slowly to stay", "reacts too slowly to stay", "reacts too slowly to stay"], "rev-vdW-DF2": ["reacts too slowly to stay", "reacts too slowly to stay", "reacts too slowly to stay"], "optB88-vdW": ["reacts too slowly to stay", "reacts too slowly to stay", "reacts too slowly to stay"], "HSE06-D3(BJ)": ["reacts too slowly to stay", "reacts too slowly to stay", "reacts too slowly to stay"], "ωB97M-V": ["reacts too slowly to stay", "reacts too slowly to stay", "reacts too slowly to stay"]}}, "log10_of_the_precursor's_uptake_on_Ru(0001)_over_that_on_SiO₂": {"without the inhibitor": {"r²SCAN+rVV10": ["0.0 to 7.8", 7.1, 5.8], "rev-vdW-DF2": ["0.1 to 9.6", 8.1, 6.6], "optB88-vdW": ["0.0 to 4.3", 4.3, 3.4], "spread": [5.3, 3.8, 3.2]}}, "at_250_C": {"the inhibitor": "By r²SCAN+rVV10, on Ru(0001) the inhibitor stays unless it decomposes, and on SiO₂ it reacts too slowly to stay. On Ru(0001) no rate is given for the layer's loss by heat or H₂. The film's own surface is like Ru(0001), so in this model further doses of the inhibitor would fare on the film as they do there.", "without the inhibitor": "By r²SCAN+rVV10, on Ru(0001) the precursor binds by 3.2 eV and stays, and is assumed to be taken up at every collision, which is an upper limit, as any barrier on its way in is left out. On Ru(0001) its bound state already has a bond far longer than in the gas, and so is partly reacted. On SiO₂ the precursor is taken up by reacting (O–H* + Ru(EtCp)(dmpd) → O–Ru(EtCp)* + Hdmpd), at very roughly 10^-3 s⁻¹. On SiO₂ the top is approximate, so the rate is rough. Its calculated uptake is at least tenfold faster on Ru(0001) by all 3 methods."}}}